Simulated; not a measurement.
{"formula": "Ba2Ca4Ni", "space_group": "I4/mmm", "property": "magnetic ground state among collinear orders", "method": {"name": "r²SCAN", "program": "dft", "known_error": "On metals of V to Ni other than oxides and halides in our tests, it told rightly whether a magnet has a net moment or is an antiferromagnet in 82 of 96, made strong magnets' net moments 14% too large on average, and gave moments to 13 of 22 that have no magnetic order. Its competing phases and elements may have used any of our builds. Put on one zero, their energies agreed within 0.13 meV per atom in nine of ten, but about one magnetic run in fifty ended in another state."}, "notes": ["The moments are spins alone, and a site's is that within a sphere whose radius is about 0.4 of its atom's shortest bond.", "The polarisation is averaged over about 0.1 eV.", "Moments that are too large can reverse the polarisation's sign, as they do in iron.", "In our tests r²SCAN made most magnetic metals' net moments too large, a few by over half. A weak moment can be several times too large, and even a large one may not be real."], "caution": "Some of these results are doubtful; see the notes after them.", "structure": {"cell": {"a": 5.522, "c": 21.976}, "sites": [["Ba", "4e", 0, 0, 0.3177], ["Ca", "4c", 0, 0.5, 0], ["Ca", "4e", 0, 0, 0.1218], ["Ni", "2a", 0, 0, 0]], "relaxed_in": "r²SCAN", "starting_structure": "a calculated one from the Alexandria database"}, "values": {"magnetic_order": "ferromagnetic", "kind_of_order_is_decided_in_this_method": false, "net_moment_μB_per_formula_unit": 0.43, "magnetisation_T": 0.015, "site_moments_μB": {"Ba": 0.05, "Ni": 0.11}, "spin_polarisation_at_fermi_level_percent": 22, "list_of_orders": [{"order": "parallel spins", "energy_meV_per_magnetic_atom": 0}, {"order": "no moments", "energy_meV_per_magnetic_atom": 54}]}, "ground_state": {"method": "r²SCAN", "program": "dft", "energy_above_hull_meV_per_atom": 92}, "notes_on_the_results": {"notes": ["By their coarse meshes of k-points, the list's energies can be several meV off.", "The magnetic order is undecided, since no order with opposed spins was tried. The values are for parallel spins.", "This is the lowest state found from two collinear starts. The list's distances and energies, per Ni, are from rougher runs with fewer k-points, on the structure relaxed from parallel spins. With the two compared states relaxed and with the full k-points, the best other state lies 49 meV per Ni higher. Most of the moment lies outside the spheres of the atoms that count as magnetic, so these energies aren't couplings between those atoms' spins."]}}